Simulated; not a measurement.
{"formula": "CoSi", "space_group": "P2_13", "property": "Seebeck coefficient against doping and temperature", "of": {"carriers": "holes"}, "method": {"name": "Boltzmann equation at a constant relaxation time, on HSE06's bands with spin–orbit coupling, as our own script fitted them to its levels and r²SCAN's", "program": "The DFT code and BoltzTraP2 26.3.1", "known_error": "In our tests on five undoped semimetals at 300 K, it had the wrong sign in two, and missed the measured coefficients by 8 to 79 μV/K, while it gave another, Fe₂VAl, a false gap of about 1 eV. Our only test on a doped crystal whose bands overlap by over 0.1 eV in r²SCAN was Cu₃SbSe₄, which is really a semiconductor, and there it missed measured coefficients by up to 370 μV/K."}, "notes": ["BoltzTraP2 interpolated the bands from 355 k-points that symmetry leaves distinct, and misses further points near the edges by about 2 meV.", "Each mass is that of one parabolic band with as many holes and the same conductivity or Seebeck coefficient. Those are of the holes alone, and count the undoped crystal's own among them.", "While one sign of carrier conducts, the coefficient depends on how the relaxation time changes with energy, and not on its length. The second set of values has scattering in proportion to the density of states, which in doped crystals missed measurements by more, nearly always falling short, and sometimes had the wrong sign. Among undoped semimetals it had the measured sign in CoSi, NbP, NbAs and TaAs, but on r²SCAN's bands not in Fe₂VAl.", "Doping only moves the Fermi level in the static crystal's bands, which is crude at 10²¹ per cm³. Phonon drag and polarons are left out, and whether the crystal can be so doped or so heated isn't calculated."], "caution": "Some of these results are doubtful; see the notes after them.", "values": {"net_doping_per_cm3": [1e+18, 1e+19, 1e+20, 1e+21], "seebeck_coefficient_microvolt_per_K": {"300 K": [-1, 2, 29, 92], "600 K": [-18, -16, 4, 119], "900 K": [-32, -30, -18, 84]}, "seebeck_coefficient_with_scattering_by_density_of_states_microvolt_per_K": {"300 K": [-66, -68, -86, -54], "600 K": [-59, -59, -66, -96], "900 K": [-59, -59, -62, -86]}, "conductivity_over_relaxation_time_1e18_per_ohm_m_s": {"300 K": [8.4, 8.4, 8.5, 17], "600 K": [14, 14, 14, 20], "900 K": [23, 23, 22, 24]}, "undoped_seebeck_coefficient_microvolt_per_K": {"300 K": -2, "600 K": -18, "900 K": -32}, "undoped_seebeck_coefficient_with_scattering_by_density_of_states_microvolt_per_K": {"300 K": -66, "600 K": -59, "900 K": -59}, "undoped_conductivity_over_relaxation_time_1e18_per_ohm_m_s": {"300 K": 8.4, "600 K": 14, "900 K": 23}, "undoped_carriers_of_each_sign_per_cm3": {"300 K": 1.1e+20, "600 K": 2.2e+20, "900 K": 4e+20}, "fermi_level_below_the_valence_band_top_eV": {"300 K": [0.0, 0.0, 0.02, 0.09], "600 K": [-0.04, -0.04, -0.02, 0.06], "900 K": [-0.08, -0.08, -0.07, 0.01]}, "conductivity_mass_in_electron_masses": {"300 K": [1.9, 1.9, 1.9, 2.0], "600 K": [2.0, 2.0, 2.0, 2.0], "900 K": [2.2, 2.2, 2.2, 2.3]}, "seebeck_mass_in_electron_masses": {"300 K": [4.6, 4.6, 4.6, 4.8], "600 K": [5.2, 5.2, 5.2, 5.3], "900 K": [5.2, 5.2, 5.2, 5.2]}, "highest_power_factor_over_relaxation_time_1e10_W_per_m_K2_s": {"300 K": 14, "600 K": 28, "900 K": 17}, "doping_at_that_power_factor_per_cm3": {"300 K": 1e+21, "600 K": 1e+21, "900 K": 1e+21}, "seebeck_coefficient_at_that_power_factor_microvolt_per_K": {"300 K": 92, "600 K": 119, "900 K": 84}, "overlap_of_these_bands_eV": 0.18}, "structure": {"cell": {"a": 4.383}, "sites": [["Co", "4a", 0.1043, 0.1043, 0.1043], ["Si", "4a", 0.4065, 0.4065, 0.4065]], "relaxed_in": "r²SCAN", "starting_structure": "a measured one from the Crystallography Open Database"}, "ground_state": {"method": "r²SCAN", "program": "dft", "energy_above_hull_meV_per_atom": 0, "magnetic_order": "none"}, "notes_on_the_results": {"notes": ["The bands are r²SCAN's, corrected by a fit to HSE06's own levels at 69 k-points. Near the edges the fit misses a point that is left out of it by about 12 meV, on average.", "The bands have an overlap of 0.18 eV, against an overlap of 0.22 eV in r²SCAN with spin–orbit coupling. A narrow gap or an overlap can change much with the method, and these results with it.", "Within 0.3 eV of their top, the valence bands have maxima at Γ (one valley), at M (3 valleys, shared by 2 bands, 0.12 eV lower), at R (one valley, 0.19 eV lower) and at R (one valley, 0.24 eV lower). Near the valence band's top the fit misses one of HSE06's own levels by 26 meV, so a valley there may be only the fit's, and the holes' masses and coefficients may be well off. Valleys with a barrier of under 15 meV between them count as one.", "If the real crystal has a gap, even HSE06 may leave it too narrow or closed, since the structure was relaxed without one, which can move the bonds that set it.", "The undoped crystal's own electrons and holes change the coefficient by 10 μV/K or more up to 10²¹ per cm³ at 300 K, up to 10²¹ at 600 K and up to 10²¹ at 900 K, and the second set's often at heavier doping and lower temperature too. Those values, of which some even have their sign reversed, hang on the overlap, and on giving electrons and holes the same relaxation time.", "The undoped values hang on the overlap, and the coefficient above all on the assumption that electrons and holes have the same relaxation time.", "The highest power factor is sought among the dopings of 10¹⁷ to 10²¹ per cm³ that give the coefficient the carriers' own sign, and leave the Fermi level within 0.5 eV of the overlap. At 300, 600 and 900 K it is still rising at one of those limits. At 300 and 900 K its coefficient is under 100 μV/K in size, so the carriers' own conduction of heat would leave a poor thermoelectric.", "The remaining notes are on the crystal's structure and ground state.", "Learned potentials relaxed some other structures of this formula and put them higher, and DFT didn't calculate them, so one may still be lower."]}, "run_times": {"this_property": ["r²SCAN+SOC single point with band energies, 9 runs (8 atoms, 686 k-points): from 18 s (bands at 4 k-points) to 38 s (bands at 155 k-points) on 16 vCPUs (Intel Xeon), summing to 3.4 min.", "Gaussian-process model of a hybrid's correction to the bands, 4 runs: 3 to 5 s each on 4 vCPUs (AMD EPYC), summing to 15 s.", "HSE06+SOC single point with band energies, 3 runs (8 atoms, 54 k-points, light settings): from 4.0 min (bands at 19 k-points) to 7.0 min (bands at 23 k-points) on 16 vCPUs (Intel Xeon), summing to 16 min.", "BoltzTraP2, band interpolation and Boltzmann transport (8 atoms, 14 bands, 355 irreducible k-points): 27 s on 4 vCPUs (AMD EPYC).", "BoltzTraP2, band interpolation and search for valleys (8 atoms, 14 bands, 355 irreducible k-points): 19 s on 4 vCPUs (AMD EPYC).", "Together these used 5.1 vCPU-hours."]}}